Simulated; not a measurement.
{"formula": "BaCuCl3", "space_group": "P2_1/c", "property": "refractive index and optical absorption", "method": {"name": "r²SCAN+rVV10 by independent particles, moved to HSE06's gap, without excitons, local fields, phonons or spin–orbit coupling", "program": "dft", "known_error": "In our tests on 54 crystals with direct gaps over 1.2 eV, it missed the refractive index measured below the gap by 3% on average, while Abbe numbers were about a quarter too high, and absorption near the edge was often only half the measured."}, "notes": ["The onsets rest on HSE06's gap, which is too narrow in such halides, and leave out excitons, which lower a real edge and so take back part of that error. In our tests on five, that gap lay from 1.5 eV under the measured edge of absorption to 0.3 above it.", "The remaining notes are on the crystal's structure and ground state.", "r²SCAN binds monovalent Cu in halides too weakly against divalent Cu and the metal, by 0.3 to 0.5 eV for each Cu atom in our tests against measurement. So it makes the real CuCl, CuBr and CuI unstable, and halides with less Cu too stable.", "r²SCAN+rVV10 puts Cu's and Ag's filled d levels too high, so such a compound's gap is typically 1 to 2 eV too narrow, and can close."], "structure": {"cell": {"a": 6.359, "b": 8.508, "c": 11.396, "beta": 124.07}, "sites": [["Ba", "4e", 0.1753, 0.1137, 0.2482], ["Cu", "4e", 0.145, 0.6209, 0.0629], ["Cl", "4e", 0.0947, 0.1769, 0.9508], ["Cl", "4e", 0.3167, 0.6803, 0.9414], ["Cl", "4e", 0.3442, 0.0328, 0.7488]], "relaxed_in": "r²SCAN+rVV10", "starting_structure": "a calculated one from the Alexandria database"}, "values": {"refractive_index_at_long_wavelengths": 1.82, "electronic_permittivity": 3.32, "refractive_index_at_589_nm": 1.86, "refractive_index_at_589_nm_by_polarisation": {"at 8° from a": 1.84, "nearly perpendicular to the ab plane": 1.86, "along b": 1.87}, "birefringence_at_long_wavelengths": 0.025, "birefringence_at_589_nm": 0.027, "abbe_number": 35, "onset_of_direct_absorption_at_1_per_μm_eV": 4.74, "onset_above_band_gap_eV": 0.26, "onset_of_direct_absorption_at_10_per_μm_eV": 5.05, "direct_absorption_at_589_nm_per_μm": 0, "efficiency_of_an_ideal_solar_cell_0.5_μm_thick_by_direct_absorption_percent": 0.0}, "ground_state": {"method": "r²SCAN+rVV10", "program": "dft", "energy_above_hull_meV_per_atom": 28, "magnetic_order": "none"}, "notes_on_the_results": {"notes": ["Every transition is moved up by 1.41 eV, which makes the least direct gap 4.48 eV, as in HSE06. That is also its band gap.", "The transition across r²SCAN+rVV10's least direct gap, at Γ, is forbidden or nearly so: its Kane energy 2|p|²/m is under 0.01 eV. The first transition at that point whose mean Kane energy is 1 eV or more lies 2.56 eV higher.", "Some polarisation reaches 1 per μm at 4.62 eV, and at 4.81 eV all of them do, a spread of 0.20 eV. The first polarisation lies at 17° from c and the last along b, 90° apart.", "Up to 11 eV, the mean ε₂, smoothed by 0.1 eV, has peaks of 1.9 at 5.2 eV, 1.8 at 7.5 eV and 6.2 at 9.8 eV."]}, "run_times": {"this_property": ["HSE06 single point with band energies (20 atoms, 12 k-points, bands at 6 k-points): 20 s on 16 vCPUs (AMD EPYC).", "r²SCAN+rVV10 single point with independent-particle optics (20 atoms, 36 k-points, 213 bands, k·p interpolation between the k-points): 43 s on 16 vCPUs (Intel Xeon).", "r²SCAN+rVV10 single point with independent-particle optics (20 atoms, 36 k-points, 1 k-point for the optics, 61 empty bands): 22 s on 16 vCPUs (Intel Xeon).", "Together these used 23 vCPU-minutes."]}}